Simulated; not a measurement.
{"series": "Ions by the loss of Me from MMe3(Me-amd), in the gas", "what_changes": "the central atom, M", "about": "These values are gathered from the members' own records, and the series may have further members that aren't given here. A pair of members is compared in the methods that have both. The methods disagree on it if two put it in opposite orders, each by more than any stated margin, and it's otherwise too close to tell if one is within that margin. Signs are counted likewise. A percentage is null where the mean size is within the margin. Agreement between methods doesn't show that they're right.", "quantities": [{"quantity": "the threshold at 0 K of dissociative attachment, with the electron on what is lost, in eV", "methods_and_checks": ["A threshold is the least energy that an electron has to bring for the parts at rest, with no barrier or resonance calculated, and a negative one means that the step gives out energy. Single points in PySCF, in a triple-zeta basis with diffuse functions (quadruple zeta for CCSD(T)), on ωB97X-D3(BJ) structures, with a shared spin–orbit shift and, unless the value is vertical, zero-point energy. A member may never have been made. Each ion has the lowest form that any start reached. Other isomers weren't searched for, and may lie lower. Thresholds of attachment aren't checked against measurements."], "members": [{"member": "e⁻ + SiMe3(Me-amd) → SiMe2(Me-amd) + CH3⁻", "ωB97M-V": 3.54, "PBE0-D3(BJ)": 3.48, "r²SCAN-D4": 3.41, "B2GP-PLYP-D3(BJ)": 3.56}, {"member": "e⁻ + GeMe3(Me-amd) → GeMe2(Me-amd) + CH3⁻", "ωB97M-V": 3.36, "PBE0-D3(BJ)": 3.37, "r²SCAN-D4": 3.23, "B2GP-PLYP-D3(BJ)": 3.41}, {"member": "e⁻ + SnMe3(Me-amd) → SnMe2(Me-amd) + CH3⁻", "ωB97M-V": 2.86, "PBE0-D3(BJ)": 2.85, "r²SCAN-D4": 2.69, "B2GP-PLYP-D3(BJ)": 2.88}], "agreement": {"margin": 0.05, "all methods": {"on_each_member's_sign": {"agree": 3, "disagree": 0}, "on_each_pair's_order": {"agree": 3, "disagree": 0}}, "PBE0-D3(BJ) against ωB97M-V": {"on_each_member's_sign": {"agree": 3, "disagree": 0}, "on_each_pair's_order": {"agree": 3, "disagree": 0}, "mean_difference": -0.02, "mean_absolute_difference_as_percent_of_the_mean_size": 0.8, "mean_absolute_difference_in_changes_between_members_as_percent_of_their_mean_size": 10.3}, "r²SCAN-D4 against ωB97M-V": {"on_each_member's_sign": {"agree": 3, "disagree": 0}, "on_each_pair's_order": {"agree": 3, "disagree": 0}, "mean_difference": -0.143, "mean_absolute_difference_as_percent_of_the_mean_size": 4.4, "mean_absolute_difference_in_changes_between_members_as_percent_of_their_mean_size": 5.9}, "B2GP-PLYP-D3(BJ) against ωB97M-V": {"on_each_member's_sign": {"agree": 3, "disagree": 0}, "on_each_pair's_order": {"agree": 3, "disagree": 0}, "mean_difference": 0.03, "mean_absolute_difference_as_percent_of_the_mean_size": 0.9, "mean_absolute_difference_in_changes_between_members_as_percent_of_their_mean_size": 4.4}}}, {"quantity": "the threshold at 0 K of dissociative ionisation, in eV", "methods_and_checks": ["A threshold is the least energy that an electron has to bring for the parts at rest, with no barrier or resonance calculated, and a negative one means that the step gives out energy. Single points in PySCF, in a triple-zeta basis with diffuse functions (quadruple zeta for CCSD(T)), on ωB97X-D3(BJ) structures, with a shared spin–orbit shift and, unless the value is vertical, zero-point energy. A member may never have been made. Each ion has the lowest form that any start reached. Other isomers weren't searched for, and may lie lower. The check that follows covers only the members that are marked as within it. On 16 measured thresholds of dissociative ionisation (of halomethanes, three hydrides and three carbonyls), ωB97M-V is off by a mean of 0.25 eV (2.1%), which passes the limit of 3% that was set beforehand, as do its trends."], "members": [{"member": "e⁻ + SiMe3(Me-amd) → SiMe2(Me-amd)⁺ + CH3 + 2 e⁻", "ωB97M-V": 7.58, "PBE0-D3(BJ)": 7.45, "r²SCAN-D4": 7.38, "B2GP-PLYP-D3(BJ)": 7.48}, {"member": "e⁻ + GeMe3(Me-amd) → GeMe2(Me-amd)⁺ (rearranged) + CH3 + 2 e⁻", "note": "GeMe2(Me-amd)⁺ has 1 new Ge–N contact at a bonding distance (1.91 Å). So this value isn't comparable with an intact ion's.", "ωB97M-V": 7.69, "PBE0-D3(BJ)": 7.56, "r²SCAN-D4": 7.49, "B2GP-PLYP-D3(BJ)": 7.6}, {"member": "e⁻ + SnMe3(Me-amd) → SnMe2(Me-amd)⁺ + CH3 + 2 e⁻", "ωB97M-V": 7.68, "PBE0-D3(BJ)": 7.55, "r²SCAN-D4": 7.47, "B2GP-PLYP-D3(BJ)": 7.56}], "agreement": {"margin": 0.05, "all methods": {"on_each_member's_sign": {"agree": 3, "disagree": 0}, "on_each_pair's_order": {"agree": 2, "disagree": 0, "too_close_to_tell": 1}}, "PBE0-D3(BJ) against ωB97M-V": {"on_each_member's_sign": {"agree": 3, "disagree": 0}, "on_each_pair's_order": {"agree": 2, "disagree": 0, "too_close_to_tell": 1}, "mean_difference": -0.13, "mean_absolute_difference_as_percent_of_the_mean_size": 1.7, "mean_absolute_difference_in_changes_between_members_as_percent_of_their_mean_size": 0.0}, "r²SCAN-D4 against ωB97M-V": {"on_each_member's_sign": {"agree": 3, "disagree": 0}, "on_each_pair's_order": {"agree": 2, "disagree": 0, "too_close_to_tell": 1}, "mean_difference": -0.203, "mean_absolute_difference_as_percent_of_the_mean_size": 2.7, "mean_absolute_difference_in_changes_between_members_as_percent_of_their_mean_size": 9.1}, "B2GP-PLYP-D3(BJ) against ωB97M-V": {"on_each_member's_sign": {"agree": 3, "disagree": 0}, "on_each_pair's_order": {"agree": 2, "disagree": 0, "too_close_to_tell": 1}, "mean_difference": -0.103, "mean_absolute_difference_as_percent_of_the_mean_size": 1.4, "mean_absolute_difference_in_changes_between_members_as_percent_of_their_mean_size": 27.3}}}, {"quantity": "the threshold at 0 K of dissociative attachment, with the electron on what remains, in eV", "methods_and_checks": ["A threshold is the least energy that an electron has to bring for the parts at rest, with no barrier or resonance calculated, and a negative one means that the step gives out energy. Single points in PySCF, in a triple-zeta basis with diffuse functions (quadruple zeta for CCSD(T)), on ωB97X-D3(BJ) structures, with a shared spin–orbit shift and, unless the value is vertical, zero-point energy. A member may never have been made. Each ion has the lowest form that any start reached. Other isomers weren't searched for, and may lie lower. Thresholds of attachment aren't checked against measurements."], "members": [{"member": "e⁻ + SiMe3(Me-amd) → SiMe2(Me-amd)⁻ (rearranged) + CH3", "note": "SiMe2(Me-amd)⁻ has 1 stretched or broken Si–N bond (4.13 Å). So this value isn't comparable with an intact ion's.", "ωB97M-V": 2.78, "PBE0-D3(BJ)": 2.73, "r²SCAN-D4": 2.59, "B2GP-PLYP-D3(BJ)": 2.75}, {"member": "e⁻ + GeMe3(Me-amd) → GeMe2(Me-amd)⁻ + CH3", "ωB97M-V": 1.69, "PBE0-D3(BJ)": 1.69, "r²SCAN-D4": 1.47, "B2GP-PLYP-D3(BJ)": 1.7}, {"member": "e⁻ + SnMe3(Me-amd) → SnMe2(Me-amd)⁻ (rearranged) + CH3", "note": "SnMe2(Me-amd)⁻ has 1 stretched or broken Sn–N bond (4.41 Å). So this value isn't comparable with an intact ion's.", "ωB97M-V": 1.04, "PBE0-D3(BJ)": 1.02, "r²SCAN-D4": 0.78, "B2GP-PLYP-D3(BJ)": 0.96}], "agreement": {"margin": 0.05, "all methods": {"on_each_member's_sign": {"agree": 3, "disagree": 0}, "on_each_pair's_order": {"agree": 3, "disagree": 0}}, "PBE0-D3(BJ) against ωB97M-V": {"on_each_member's_sign": {"agree": 3, "disagree": 0}, "on_each_pair's_order": {"agree": 3, "disagree": 0}, "mean_difference": -0.0233, "mean_absolute_difference_as_percent_of_the_mean_size": 1.3, "mean_absolute_difference_in_changes_between_members_as_percent_of_their_mean_size": 2.9}, "r²SCAN-D4 against ωB97M-V": {"on_each_member's_sign": {"agree": 3, "disagree": 0}, "on_each_pair's_order": {"agree": 3, "disagree": 0}, "mean_difference": -0.223, "mean_absolute_difference_as_percent_of_the_mean_size": 12.2, "mean_absolute_difference_in_changes_between_members_as_percent_of_their_mean_size": 4.0}, "B2GP-PLYP-D3(BJ) against ωB97M-V": {"on_each_member's_sign": {"agree": 3, "disagree": 0}, "on_each_pair's_order": {"agree": 3, "disagree": 0}, "mean_difference": -0.0333, "mean_absolute_difference_as_percent_of_the_mean_size": 2.2, "mean_absolute_difference_in_changes_between_members_as_percent_of_their_mean_size": 5.2}}}]}